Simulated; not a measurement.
{"formula": "MgZn3O4", "space_group": "Pmn2_1", "property": "effective masses", "method": {"name": "r²SCAN without spin–orbit coupling or phonons, as the bare bands' conductivity masses, averaged over each edge's carriers at 300 K", "program": "The DFT code and BoltzTraP2 26.3.1", "known_error": "In our tests against HSE06 with spin–orbit coupling, r²SCAN's mean masses were 8% off for the electrons of 12 semiconductors and 13% off for the holes of nine, which were mostly too light."}, "notes": ["A carrier's mass is the harmonic mean over directions.", "The distance to the next band is the least at one k-point, among the states within 0.1 eV of the edge.", "The remaining notes are on the crystal's structure and ground state.", "The gap of an oxide of Zn, Cd, In or tetravalent Sn in r²SCAN is often half the real one."], "values": {"electron_mass_mₑ": 0.27, "electron_masses_by_direction_mₑ": {"along c": 0.27, "along a": 0.27, "along b": 0.27}, "electron_density_of_states_mass_mₑ": 0.26, "effective_density_of_conduction_states_at_300_K_per_cm3": 3.4e+18, "conduction_bottom_at": "Γ", "distance_to_the_next_conduction_band_eV": 4.16, "hole_mass_mₑ": 2.6, "hole_masses_by_direction_mₑ": {"along a": 2.2, "along b": 2.6, "along c": 3.3}, "hole_density_of_states_mass_mₑ": 3.7, "effective_density_of_valence_states_at_300_K_per_cm3": 1.8e+20, "valence_top_at": "Γ", "distance_to_the_next_valence_band_eV": 0.0}, "structure": {"cell": {"a": 6.487, "b": 5.616, "c": 5.185}, "sites": [["Mg", "2a", 0, 0.166, 0], ["Zn", "2a", 0, 0.8308, 0.4998], ["Zn", "4b", 0.2499, 0.3342, 0.5001], ["O", "2a", 0, 0.1658, 0.6193], ["O", "2a", 0, 0.8339, 0.1174], ["O", "4b", 0.2486, 0.3325, 0.1177]], "relaxed_in": "r²SCAN", "starting_structure": "a calculated one from the Alexandria database"}, "ground_state": {"method": "r²SCAN", "program": "dft", "energy_above_hull_meV_per_atom": 24, "magnetic_order": "none"}, "run_times": {"this_property": ["r²SCAN single point with band energies, 2 runs (16 atoms, 48 k-points): 9 s (bands at 1 k-point) and 28 s (bands at 63 k-points) on 4 vCPUs (AMD EPYC).", "r²SCAN single point with band energies, 5 runs (16 atoms, 48 k-points): from 8 s (bands at 107 k-points) to 65 s (bands at 320 k-points) on 16 vCPUs, summing to 2.2 min.", "BoltzTraP2, band interpolation and Boltzmann transport (16 atoms, 5 bands, 398 irreducible k-points): 18 s on 4 vCPUs (AMD EPYC).", "Together these used 39 vCPU-minutes."]}}